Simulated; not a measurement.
{"formula": "Ag4TeO5", "space_group": "I4/m", "property": "electronic permittivity and Born charges", "method": {"name": "HSE06 perturbation theory, with the ions held, on the structure from r²SCAN", "program": "dft", "known_error": "In our tests of HSE06 on 19 crystals without moments, the electronic permittivity was typically 2% from the measured one, and at worst 35% too low."}, "notes": ["The indices and the reflectance, at normal incidence, hold well below the gap and above the vibrations, and the polarisability is by Clausius and Mossotti's relation. A single permittivity is a mean over directions, and the single index and the reflectance follow from the mean electronic permittivity. The principal indices are listed lowest first, and the birefringence is their spread.", "Tensors have x along a and y in the plane of a and b, and a Born tensor is that of the atom at its site's listed position, with a row for each direction of the field. An element's sites are numbered in the structure's order.", "The structure's stability wasn't tested in HSE06.", "The values leave out spin–orbit coupling.", "The remaining notes are on the crystal's structure and ground state.", "r²SCAN puts Cu's and Ag's filled d levels too high, so such a compound's gap is typically 0.8 to 1.5 eV too narrow, and can close."], "caution": "Some of these results are doubtful; see the notes after them.", "values": {"electronic_permittivity": 5.93, "refractive_index": 2.44, "principal_refractive_indices": [2.375, 2.466, 2.466], "birefringence": 0.091, "reflectance_below_the_gap": 0.175, "electronic_polarisability_Å3_per_formula_unit": 20.4, "electronic_permittivity_tensor": [[6.08, 0, 0], [0, 6.08, 0], [0, 0, 5.64]], "born_charges_e": [{"site": "Ag", "mean": 1.37, "tensor": [[1.27, 0.2, 0], [0.44, 1.48, 0], [0, 0, 1.37]]}, {"site": "Te", "mean": 6.02, "tensor": [[5.78, 1.45, 0], [-1.45, 5.78, 0], [0, 0, 6.5]]}, {"site": "O1", "mean": -2.54, "tensor": [[-1.37, -0.22, 0], [0.22, -1.37, 0], [0, 0, -4.87]]}, {"site": "O2", "mean": -2.24, "tensor": [[-2.0, -0.06, 0], [0.31, -2.96, 0], [0, 0, -1.78]]}]}, "structure": {"cell": {"a": 8.395, "c": 3.901}, "sites": [["Ag", "8h", 0.142, 0.3822, 0], ["Te", "2a", 0, 0, 0], ["O", "2b", 0, 0, 0.5], ["O", "8h", 0.0848, 0.7866, 0]], "relaxed_in": "r²SCAN", "starting_structure": "a calculated one from the Alexandria database"}, "ground_state": {"method": "r²SCAN", "program": "dft", "energy_above_hull_meV_per_atom": 18, "magnetic_order": "none"}, "notes_on_the_results": {"notes": ["Where the gap without exact exchange is narrow or closed, as it is here, HSE06's electronic permittivity can be far off.", "The remaining notes are on the crystal's structure and ground state.", "Another structure of this formula, one from the Materials Project in space group C2/c, lies 8 meV per atom below the crystal."]}, "run_times": {"this_property": ["HSE06 single point (10 atoms, 81 k-points): 16 s on 16 vCPUs (AMD EPYC).", "HSE06 DFPT permittivity and Born charges with their ground state (10 atoms, 81 k-points, 160-point k-mesh for the field's response in a reduced basis, 12-point k-mesh for the exact exchange in that response): 29 min on 32 vCPUs (Intel Xeon).", "Together these used 16 vCPU-hours."]}}